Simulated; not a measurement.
{"formula": "AgGa5Se4S4", "space_group": "P-42m", "property": "refractive index and optical absorption", "method": {"name": "r²SCAN by independent particles, moved to HSE06's gap, without excitons, local fields, phonons or spin–orbit coupling", "program": "dft", "known_error": "In our tests on 54 crystals with direct gaps over 1.2 eV, it missed the refractive index measured below the gap by 3% on average, while Abbe numbers were about a quarter too high, and absorption near the edge was often only half the measured."}, "notes": ["The onsets share the error of HSE06's gap. In our tests on 80 compounds of Cu or Ag, HSE06 missed the measured gap by 0.35 eV on average, and was usually too narrow.", "The remaining notes are on the crystal's structure and ground state.", "r²SCAN puts Cu's and Ag's filled d levels too high, so such a compound's gap is typically 0.6 to 1.1 eV too narrow, and can close."], "caution": "Some of these results are doubtful; see the notes after them.", "values": {"refractive_index_at_long_wavelengths": 2.48, "electronic_permittivity": 6.15, "refractive_index_at_589_nm": 2.69, "refractive_index_at_589_nm_by_polarisation": {"across c": 2.67, "along c": 2.72}, "birefringence_at_long_wavelengths": 0.04, "birefringence_at_589_nm": 0.045, "abbe_number": null, "onset_of_direct_absorption_at_1_per_μm_eV": 1.93, "onset_above_band_gap_eV": 0.44, "onset_of_direct_absorption_at_10_per_μm_eV": 3.6, "direct_absorption_at_589_nm_per_μm": 2.0, "efficiency_of_an_ideal_solar_cell_0.5_μm_thick_by_direct_absorption_percent": 17.0}, "structure": {"cell": {"a": 5.365, "c": 11.431}, "sites": [["Ag", "1a", 0, 0, 0], ["Ga", "1b", 0.5, 0.5, 0.5], ["Ga", "4m", 0, 0.5, 0.2694], ["Se", "4n", 0.2672, 0.2672, 0.146], ["S", "4n", 0.243, 0.243, 0.606]], "relaxed_in": "r²SCAN", "starting_structure": "a calculated one, made by putting other elements into a structure from the Materials Project or the Crystallography Open Database and relaxing it with the learned potential PET-OMat"}, "ground_state": {"method": "r²SCAN", "program": "dft", "energy_above_hull_meV_per_atom": 13, "magnetic_order": "none"}, "notes_on_the_results": {"notes": ["Every transition is moved up by 0.59 eV, which makes the least direct gap 1.82 eV, as in HSE06. The band gap in HSE06 is 1.49 eV, and without phonons nothing is absorbed between the two.", "The transition across r²SCAN's least direct gap, at M, is weak: its Kane energy 2|p|²/m is 0.06 eV, as a mean over polarisations (0.00 across c and 0.17 along c). Several states lie at each end, and the Kane energy is summed over those at one end. The first transition at that point whose mean Kane energy is 1 eV or more lies 1.42 eV higher.", "Some polarisation reaches 1 per μm at 1.91 eV, and at 2.06 eV all of them do, a spread of 0.15 eV. By axis, it is first reached at 1.91 eV across c and 2.06 eV along c.", "Up to 9 eV, the mean ε₂, smoothed, has a peak of 9.6 at 7.4 eV.", "Light of 589 nm lies above the direct gap, so the index there is the real part of a complex one, which we haven't tested and which can change fast with the wavelength. The mean index rises by 0.0344 from 656 to 486 nm, for an Abbe number of 49.0, which doesn't count, since the crystal absorbs at or near those wavelengths.", "Sunlight (AM1.5G) offers 29.4 mA/cm² above the band gap of 1.49 eV, of which a film 500 nm thick on a mirror, with no reflection at its front, absorbs 15.7 by direct transitions. With only the radiative loss of a perfect absorber with that gap, a film's efficiency would be 17.0%. With so indirect a gap a real film also absorbs with a phonon's help, as silicon does, and could be far more efficient."]}, "run_times": {"this_property": ["HSE06 single point with band energies (14 atoms, 75 k-points, bands at 3 k-points): 52 s on 16 vCPUs (AMD EPYC).", "r²SCAN single point with independent-particle optics, 2 runs (14 atoms, 100 k-points): 42 s (1 k-point for the optics, 21 empty bands) and 18 min (61 empty bands) on 4 vCPUs (AMD EPYC).", "Together these used 87 vCPU-minutes."]}}